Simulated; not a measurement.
{"formula": "VPt2", "space_group": "Immm", "property": "optical response and colour of a metal", "method": {"name": "r²SCAN", "program": "dft", "known_error": "In our tests on 21 metals, its reflectance near 633 nm missed the measured one by 4 percentage points in the median, but by 19 to 28 in copper, TiN and AuAl₂, and in an earlier test by 38 in VN."}, "notes": ["The spectrum is that of independent particles, without local fields or spin–orbit coupling. The free electrons' damping isn't calculated, but taken as 0.1 eV. The transitions between bands are smeared by 0.1 eV, and their lifetimes, which would smooth peaks and dips, are left out.", "A reflectance is a flat surface's at normal incidence, and the colour is that of its mirror reflection in daylight. They and ε are means over polarisations. The film is free-standing and has that mean ε, and the sunlight is AM1.5G. The sphere is far smaller than the wavelength, and a value for a range is a mean over photon energy.", "These are the figures of the magnetic order that is given, and can change much with that order. The plasma energy and colour can be far off if the moments are false.", "The lowest plasmon is taken as the first energy at which ε₁ rises through zero with an ε₂ under 2, or under 5 if that zero is sharp. The strongest peak of energy loss can lie far higher. Over 8 eV ε₁ often grazes zero, so the plasmon can be many eV wide, and another zero could have counted. Its energy hasn't been tested against measurement."], "caution": "The crystal's structure or ground state is in some doubt; see the notes after the results.", "structure": {"cell": {"a": 2.728, "b": 3.827, "c": 8.36}, "sites": [["V", "2a", 0, 0, 0], ["Pt", "4i", 0, 0, 0.3382]], "relaxed_in": "r²SCAN", "starting_structure": "a measured one from the Crystallography Open Database"}, "values": {"unscreened_plasma_energy_of_free_electrons_eV": 4.29, "polarisation_of_plasmon_and_onset": "along a", "lowest_plasmon_eV": 12.23, "interband_onset_eV": null, "reflectance_percent": {"450 nm": 66, "550 nm": 63, "633 nm": 62, "650 nm": 62}, "permittivity_at_633_nm": {"ε1": 6.2, "ε2": 40}, "interband_ε2": {"0.5 eV": 61, "0.75 eV": 37, "1 eV": 35, "1.25 eV": 38, "1.5 eV": 43, "2 eV": 40, "3 eV": 26, "5 eV": 7.1}, "colour_CIELAB": {"L*": 83, "a*": 1, "b*": -2, "C*": 3}, "sunlight_absorbed_by_an_opaque_piece_percent": 36, "daylight_through_a_10_nm_film_percent": 10, "width_of_hyperbolic_range_eV": null, "absorption_of_a_small_sphere_in_water_um2_per_um3": {"400 to 700 nm": 7.5, "700 to 1350 nm": 3.0}, "mean_interband_ε2_from_800_to_2500_nm": 40}, "ground_state": {"method": "r²SCAN", "program": "dft", "energy_above_hull_meV_per_atom": 0, "magnetic_order": "antiferromagnetic"}, "notes_on_the_results": {"notes": ["The free electrons' plasma energy is 4.29 eV (5.5 along a, 3.9 along b and 3.2 along c). The plasmon is given for light polarised along a, where the crystal conducts best. That polarisation's ε₁ first rises through zero at 1.21 eV, but with an ε₂ of 33 that is too damped to count as a plasmon. The lowest zero that is sharp, or has little loss, is the plasmon at 12.23 eV.", "Up to 8 eV, the mean ε₂ of the transitions between bands has a local peak of 44 at 1.6 eV. For light polarised along a, the ε₂ of the transitions between bands is already over 1 at 0.3 eV, the lowest energy that is looked at, so no onset is given. A clear window, in which it stays under 1 just above the plasmon, is looked for only where the plasmon lies under 5 eV.", "At 633 nm, depending on the polarisation, the reflectance runs from 59 to 64%, a contrast of 5 points.", "The absorption of a small sphere of it in water has no strong, clear peak between 0.5 and 5 eV, but rises to 69 μm² per μm³ by 5 eV. The sphere's plasmon needs ε₁ near −3.5 and a small ε₂.", "From 0.52 eV to 1.21 eV, ε₁ is negative for one polarisation and positive for another, and that is the widest of several such stretches. But to count as hyperbolic it has to be larger in size than ε₂ in both, and no such range is 0.05 eV wide. Within that stretch it comes nearest at 0.84 eV, where ε is −32 + 41i along a, 12 + 39i along b and 26 + 34i along c.", "The order of its spins splits polarisations that the structure makes alike, so its contrast between polarisations and any hyperbolic range may owe something to that order, and aren't given as values.", "The remaining notes are on the crystal's structure and ground state.", "Only some starts reach its moments, and DFT often gives such a metal moments that the real one lacks, so this one's may not be real."]}, "run_times": {"this_property": ["r²SCAN single point with independent-particle optics (6 atoms, 972 k-points, 58 empty bands, spin-polarised): 48 min on 16 vCPUs (AMD EPYC)."]}}